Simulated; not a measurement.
{"formula": "La3Rh2Au4", "space_group": "C2/m", "property": "plasma frequency and Fermi velocity", "method": {"name": "r²SCAN", "program": "The DFT code and BoltzTraP2 26.3.1", "known_error": "In our tests on 28 metals, its plasma frequencies missed the measured ones by 13% in the median and were mostly too high, most of all in the magnets Fe and FeSn, at 1.7 and 2.6 times the measured."}, "notes": ["BoltzTraP2 interpolated the bands from 2046 irreducible k-points. The sums over the Fermi surface are at 300 K, without spin–orbit coupling. The plasma frequency is Drude's, unscreened. All electrons are taken to have one mean free path λ, which isn't calculated. Correlations that make electrons heavier are left out."], "structure": {"cell": {"a": 10.187, "b": 4.674, "c": 9.411, "beta": 111.04}, "sites": [["La", "2a", 0, 0, 0], ["La", "4i", 0.375, 0, 0.3042], ["Rh", "4i", 0.3879, 0, 0.7098], ["Au", "4i", 0.127, 0, 0.4521], ["Au", "4i", 0.2863, 0, 0.9378]], "relaxed_in": "r²SCAN", "starting_structure": "a calculated one from the Alexandria database"}, "values": {"plasma_frequency_eV": 2.96, "rms_fermi_velocity_1e5_m_per_s": 4.07, "resistivity_times_mean_free_path_1e-16_ohm_m2": 24.1, "lowest_plasma_frequency_eV": 2.58, "highest_plasma_frequency_eV": 3.29, "resistivity_times_mean_free_path_along_best_axis_1e-16_ohm_m2": 20.2, "resistivity_times_mean_free_path_along_worst_axis_1e-16_ohm_m2": 32.0}, "ground_state": {"method": "r²SCAN", "program": "dft", "energy_above_hull_meV_per_atom": 94, "magnetic_order": "none"}, "notes_on_the_results": {"notes": ["The plasma frequency is 3.29 eV along b, 2.98 at 8° from [10−1] and 2.58 at 13° from [101], with a root mean square of 2.96. On their own k-mesh, these sums have 0.47 states per eV and atom at the Fermi level.", "The resistivity times λ is 20.2 × 10⁻¹⁶ Ω m² along b, 22.9 at 10° from [10−1] and 32.0 at 14° from [101], with a harmonic mean of 24.1."]}, "run_times": {"this_property": ["r²SCAN single point with band energies, 8 runs (9 atoms, 240 k-points): from 8 s (bands at 116 k-points) to 53 s (bands at 1,023 k-points) on 16 vCPUs, summing to 4.0 min.", "BoltzTraP2, band interpolation and Boltzmann transport, 4 runs (9 atoms, 6 bands): from 3 s (116 irreducible k-points) to 20 s (2,046 irreducible k-points) on 4 vCPUs (AMD EPYC), summing to 31 s.", "Together these used 67 vCPU-minutes."]}}